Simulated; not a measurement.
{"formula": "Mn3O4", "space_group": "I4_1/amd", "property": "the electronic and static permittivities, Born charges and optical vibrations at Γ", "method": {"name": "the dielectric response, starting from the crystal as relaxed in HSE06", "program": "our DFT code", "run_in": "HSE06", "as_run": ["Our DFT code calculated the response to a field and the vibrations at Γ by perturbation theory in HSE06, for the relaxed crystal, in its magnetic order and averaged over that order's domains. The force constants come from a coarser k-mesh than usual, on which soft polar vibrations come out too soft."], "by_quantity": ["birefringence: HSE06, of the electrons alone, at long wavelengths; in size", "refractive index: HSE06, of the electrons alone, at long wavelengths"], "in_general": "Perturbation theory gives the electronic permittivity and, except in most magnets, the Born charges. Where it can't take the ground state's functional, another stands in. Harmonic vibrations give the ions' part. Against measurements, r²SCAN's electronic permittivity was typically 5% off (HSE06's 2%), at worst 31% high or 66% low, and the top frequency 3%. Across 120 crystals, r²SCAN's static permittivity was typically 4% off below 20, and 21% above. Our DFT code gives the electrons' response and force constants. A repeat uses VASP. Our own scripts take slopes where runs give only forces or Berry phases, impose symmetry and sum rules, find the modes, and apply Gonze and Lee's formulas."}, "caution": "Some of these results are doubtful; see the notes after them.", "values": {"electronic_permittivity": 4.64, "static_permittivity": 11.3, "refractive_index": 2.154, "birefringence": 0.277, "lowest_optical_vibration_at_Γ_in_cm⁻¹": 126, "highest_vibration_at_Γ_without_the_longitudinal_shift_in_cm⁻¹": 675, "highest_vibration_at_Γ_with_the_longitudinal_shift_in_cm⁻¹": 724}, "structure": {"origin_choice": 2, "cell": {"a": 5.745, "c": 9.525}, "sites": [["Mn", "4a", 0, 0.75, 0.125], ["Mn", "8d", 0, 0, 0.5], ["O", "16h", 0, 0.029, 0.2575]], "relaxed_in": "HSE06", "starting_structure": "a measured one from the Crystallography Open Database"}, "notes_on_the_results": {"notes": ["Our DFT code calculated the response to a field and the vibrations at Γ by perturbation theory in HSE06, for the relaxed crystal, in its magnetic order and averaged over that order's domains. The force constants come from a coarser k-mesh than usual, on which soft polar vibrations come out too soft.", "Electronic permittivity ε∞, with the ions held: 5.03 in the plane of a and b and 3.86 along c, with a mean of 4.64. Well below the gap and above the vibrations, the mean gives a refractive index of 2.154, and the birefringence is 0.277, with the lower index for a field along c.", "Born charges in e, as means over directions: Mn1 +2.34, Mn2 +3.08 (principal values +2.26, +2.31 and +4.67), O −2.13 (principal values −2.55, −2.13 and −1.69).", "Static permittivity, with the ions free and the cell held: 10.9 in the plane of a and b and 12.0 along c, with a mean of 11.3. Of the 6.63 that the ions add to the mean, 2.30 comes from the vibration at 283 cm⁻¹ (kinetic energy 72% O and 28% Mn), 2.27 from that at 488 cm⁻¹ (67% O and 33% Mn) and 0.60 from that at 233 cm⁻¹ (52% O and 48% Mn). The lowest vibration that adds 0.1 or more is at 126 cm⁻¹ (82% Mn and 18% O), and adds 0.15. The polar vibrations' mean frequency, weighted by what each adds and taken over inverse squares, is 296 cm⁻¹.", "Optical vibrations at Γ, without the longitudinal shift, run from 126 to 675 cm⁻¹, and number 39. The lowest one's kinetic energy is 82% Mn and 18% O, and the highest one's 100% O. With the field that a long polar wave brings, the highest frequency in any direction is 724 cm⁻¹, and that vibration's kinetic energy is 70% O and 30% Mn."]}, "run_times": {"this_calculation": ["Our DFT code, HSE06 DFPT Γ-point phonons with their ground state (14 atoms, 3×3×3 k-mesh, spin-polarised): 76 min on 16 vCPUs (AMD EPYC).", "Our DFT code, HSE06 single point (14 atoms, 4×4×4 k-mesh, spin-polarised): 3.8 min on 16 vCPUs (Intel Xeon).", "Our DFT code, HSE06 DFPT permittivity and Born charges with their ground state (14 atoms, 4×4×4 k-mesh, spin-polarised): 10 min on 32 vCPUs (AMD EPYC).", "Together these used 27 vCPU-hours."]}}